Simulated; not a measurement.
{"formula": "Y8AuSe4S3", "space_group": "R-3m", "property": "plasma frequency and Fermi velocity", "method": {"name": "r²SCAN", "program": "The DFT code and BoltzTraP2 26.3.1", "known_error": "In our tests on 28 metals, its plasma frequencies missed the measured ones by 13% in the median and were mostly too high, most of all in the magnets Fe and FeSn, at 1.7 and 2.6 times the measured."}, "notes": ["BoltzTraP2 interpolated the bands from 1156 irreducible k-points. The sums over the Fermi surface are at 300 K, without spin–orbit coupling. The plasma frequency is Drude's, unscreened. All electrons are taken to have one mean free path λ, which isn't calculated. Correlations that make electrons heavier are left out."], "structure": {"cell": {"a": 8.045, "c": 19.926}, "sites": [["Y", "6c", 0, 0, 0.2571], ["Y", "18h", 0.1654, 0.8346, 0.5881], ["Au", "3a", 0, 0, 0], ["Se", "3b", 0, 0, 0.5], ["Se", "9d", 0.5, 0, 0.5], ["S", "9e", 0.5, 0, 0]], "relaxed_in": "r²SCAN", "starting_structure": "a calculated one from the Alexandria database"}, "values": {"plasma_frequency_eV": 2.99, "rms_fermi_velocity_1e5_m_per_s": 3.69, "resistivity_times_mean_free_path_1e-16_ohm_m2": 23.3, "lowest_plasma_frequency_eV": 2.66, "highest_plasma_frequency_eV": 3.15, "resistivity_times_mean_free_path_along_best_axis_1e-16_ohm_m2": 20.8, "resistivity_times_mean_free_path_along_worst_axis_1e-16_ohm_m2": 30.6}, "ground_state": {"method": "r²SCAN", "program": "dft", "energy_above_hull_meV_per_atom": 14, "magnetic_order": "none"}, "notes_on_the_results": {"notes": ["The plasma frequency is 3.15 eV in the ab plane and 2.66 along c, with a root mean square of 2.99. On their own k-mesh, these sums have 0.59 states per eV and atom at the Fermi level.", "The resistivity times λ is 20.8 × 10⁻¹⁶ Ω m² in the ab plane and 30.6 along c, with a harmonic mean of 23.3."]}, "run_times": {"this_property": ["r²SCAN single point with band energies, 9 runs (16 atoms, 5×5×5 k-mesh): from 11 s (bands at 32 k-points) to 77 s (bands at 1,156 k-points) on 16 vCPUs (AMD EPYC), summing to 5.3 min.", "BoltzTraP2, band interpolation and Boltzmann transport, 5 runs (16 atoms, 6 bands): from 3 s (32 irreducible k-points) to 11 s (1,156 irreducible k-points) on 4 vCPUs (AMD EPYC), summing to 24 s.", "Together these used 86 vCPU-minutes."]}}